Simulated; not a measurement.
{"formula": "C18H8F16I2N4", "space_group": "P-1", "property": "effective masses", "method": {"name": "r²SCAN+rVV10 without spin–orbit coupling or phonons, as the bare bands' conductivity masses, averaged over each edge's carriers at 300 K", "program": "The DFT code and BoltzTraP2 26.3.1"}, "notes": ["A carrier's mass is the harmonic mean over directions.", "The distance to the next band is the least at one k-point, among the states within 0.1 eV of the edge.", "A density-of-states mass gives the effective density of states at 300 K, and can lie under the conductivity mass where a band isn't parabolic.", "Spin–orbit coupling on its heavy atoms can change the masses markedly.", "Values are capped at 50 mₑ. A heavier mass is only rough, and the interpolation's noise can make it far too light.", "Coordinates of k are in the reciprocal axes of the conventional cell."], "caution": "Some of these results are doubtful; see the notes after them.", "structure": {"cell": {"a": 5.023, "b": 8.413, "c": 13.517, "alpha": 81.77, "beta": 86.5, "gamma": 87.98}, "sites": [["C", "2i", -0.003, 0.3625, 0.3266], ["C", "2i", 0.1056, 0.8051, 0.5273], ["C", "2i", 0.0942, 0.2565, 0.5213], ["C", "2i", 0.1984, 0.4335, 0.3688], ["C", "2i", 0.2479, 0.3786, 0.4686], ["C", "2i", 0.3409, 0.9124, 0.1885], ["C", "2i", 0.3878, 0.6852, 0.0741], ["C", "2i", 0.4278, 0.4471, 0.9672], ["C", "2i", 0.471, 0.2098, 0.8591], ["H", "2i", 0.0463, 0.6013, 0.7511], ["H", "2i", 0.1304, 0.2129, 0.5987], ["H", "2i", 0.2329, 0.8985, 0.4883], ["H", "2i", 0.3157, 0.5276, 0.3261], ["N", "2i", 0.1526, 0.7541, 0.6229], ["N", "2i", 0.4453, 0.4382, 0.5226], ["I", "2i", 0.4409, 0.9358, 0.7273], ["F", "2i", 0.1578, 0.8286, 0.2507], ["F", "2i", 0.1826, 0.6115, 0.1296], ["F", "2i", 0.2113, 1.0049, 0.1164], ["F", "2i", 0.2242, 0.3738, 0.023], ["F", "2i", 0.2768, 0.1295, 0.9157], ["F", "2i", 0.2918, 0.7829, 0.9963], ["F", "2i", 0.3612, 0.3081, 0.7834], ["F", "2i", 0.3314, 0.545, 0.8891]], "relaxed_in": "r²SCAN+rVV10", "starting_structure": "a measured one from the Crystallography Open Database"}, "values": {"electron_mass_mₑ": 8.9, "electron_masses_by_direction_mₑ": {"at 22° from a": 4.0, "at 8° from [1−10]": 11, "normal to the ab plane": "over 50"}, "electron_density_of_states_mass_mₑ": 6.0, "effective_density_of_conduction_states_at_300_K_per_cm3": 3.7e+20, "conduction_bottom_at": "zone-boundary point k = (0, 0, 0.5)", "distance_to_the_next_conduction_band_eV": 1.86, "hole_mass_mₑ": "over 50", "hole_masses_by_direction_mₑ": {"at 6° from b": "over 50", "at 6° from the normal to the bc plane": "over 50", "normal to the ab plane": "over 50"}, "hole_density_of_states_mass_mₑ": 22, "effective_density_of_valence_states_at_300_K_per_cm3": 2.6e+21, "valence_top_at": "zone-boundary point k = (0.5, 0, 0)", "distance_to_the_next_valence_band_eV": 0.39}, "ground_state": {"method": "r²SCAN+rVV10", "program": "dft", "energy_above_hull_meV_per_atom": 315, "magnetic_order": "none"}, "notes_on_the_results": {"notes": ["Electrons, whose edge lies at the zone-boundary point k = (0, 0, 0.5): 4.05 mₑ at 22° from a, 11.3 at 8° from [1−10] and 11000 normal to the ab plane, with a harmonic mean of 8.94. Their density-of-states mass, with all bands and valleys, is 6.03 mₑ. At the edge's own wavevector, the next band lies 2.10 eV higher. Among the states within 0.1 eV of the edge, that vertical distance falls to about 1.86 eV.", "Holes, whose edge lies at the zone-boundary point k = (0.5, 0, 0): 220 mₑ at 6° from b, 340 at 6° from the normal to the bc plane and over 100000 normal to the ab plane, with a harmonic mean of 400. Their density-of-states mass, with all bands and valleys, is 21.8 mₑ. At the edge's own wavevector, the next band lies 0.54 eV lower. Among the states within 0.1 eV of the edge, that vertical distance falls to about 0.39 eV.", "HSE06 puts the valence top at zone-boundary point k = (0, 0, 0.5), so the holes' masses may differ from these.", "The remaining notes are on the crystal's structure and ground state.", "Its volume ends 6% smaller than in the measured structure from which it began. The calculation leaves out thermal and zero-point expansion.", "In our tests on crystals of molecules, so narrow a gap in r²SCAN+rVV10 was typically 25 to 40% narrower than HSE06's, which may itself be too narrow."], "on_the_method": {"known_error": "We have no test on crystals of molecules or on bands as narrow as its electrons' and holes', whose masses depend strongly on the functional, and whose real carriers often hop as small polarons."}}, "run_times": {"this_property": ["r²SCAN+rVV10 single point with band energies, 5 runs (48 atoms, 20 k-points): from 15 s (bands at 1 k-point) to 54 s (bands at 320 k-points) on 16 vCPUs, summing to 3.1 min.", "BoltzTraP2, band interpolation and Boltzmann transport (48 atoms, 3 bands, 138 irreducible k-points): 3 s on 4 vCPUs (AMD EPYC).", "Together these used 50 vCPU-minutes."]}}